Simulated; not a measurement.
{"formula": "CaGaAlS4", "space_group": "Cmcm", "property": "spin–orbit splittings at the band edges", "method": {"name": "r²SCAN with spin–orbit coupling", "program": "dft", "known_error": "In our tests on 11 semiconductors with no atom heavier than tellurium, r²SCAN's split-off energies were typically 5% under the measured ones (in Carrier and Wei, arXiv:cond-mat/0403409), while its gaps are usually too narrow, and its spin splittings have had only one test against measurement (Sakano et al., arXiv:1205.3005)."}, "notes": ["The bands, and so the gap, were made self-consistent with spin–orbit coupling, with no atom moved.", "The crystal has an inversion, which with time reversal keeps every level twofold, so no band's spins are split.", "Coordinates of k are in the reciprocal axes of the conventional cell.", "The remaining notes are on the crystal's structure and ground state.", "The gap in r²SCAN is typically 20 to 30% too narrow, by our tests."], "values": {"r²SCAN_gap_without_the_coupling_eV": 2.06, "r²SCAN_gap_with_the_coupling_eV": 2.06, "valence_top_at": "Γ", "conduction_bottom_at": "zone-boundary point k = (0, 1, 0)", "valence_spin_splitting_meV": 0, "valence_spin_splitting_coefficient_α_eV_Å": 0, "conduction_spin_splitting_meV": 0, "conduction_spin_splitting_coefficient_α_eV_Å": 0}, "structure": {"cell": {"a": 7.548, "b": 11.313, "c": 7.469}, "sites": [["Ca", "4a", 0, 0, 0], ["Ga", "4c", 0, 0.3591, 0.25], ["Al", "4c", 0, 0.6378, 0.25], ["S", "8f", 0, 0.2481, 0.5028], ["S", "8g", 0.2218, 0.5009, 0.25]], "relaxed_in": "r²SCAN", "starting_structure": "a calculated one from the Alexandria database"}, "ground_state": {"method": "r²SCAN", "program": "dft", "energy_above_hull_meV_per_atom": 54, "magnetic_order": "none"}, "notes_on_the_results": {"notes": ["Without the coupling, neither edge is a threefold level that lies clear of the other bands, so no split-off energy is given."]}, "run_times": {"this_property": ["r²SCAN+SOC single point with band energies (14 atoms, 36 k-points, with a search for the band edges over many further k-points): 15 s on 16 vCPUs (AMD EPYC)."]}}